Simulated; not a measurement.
{"formula": "BaGaAlTe4", "space_group": "P4/nbm", "property": "point defect", "of": {"defect": "Ga on Al's site"}, "method": {"name": "HSE06 supercell at one k-point, with the atoms held where r²SCAN+rVV10 left them after a search in PBEsol, and corrected for its size", "program": "VASP 6.6.1, with our DFT code for the band gap and the permittivities, and pydefect 0.10.1 for the correction"}, "notes": ["Charges from +2 to −2 were calculated, in a supercell of 56 atoms whose images lie 13.4 Å apart. There, at one mean-value k-point, away from Γ, VASP relaxed 14 defect structures with PBEsol, and then, with r²SCAN+rVV10, the best at each charge that the defect held. A relaxation stops, often at its first step in the second functional, once it is predicted to gain under 4 meV more in the first or 8 meV in the second, and that gain is counted. One that runs out of steps may have up to 50 meV left. The size correction (after Kumagai and Oba) uses a static permittivity of 9.3 to 11.8 by axis.", "An electron that might trap itself beside it wasn't sought. Only the nearest neighbours are listed, so longer bonds may be left out.", "The remaining notes are on the crystal's structure and ground state.", "The gap in r²SCAN+rVV10 is typically 20 to 30% too narrow, by our tests.", "With spin–orbit coupling a gap in r²SCAN+rVV10 is usually too narrow, so it needn't be nearer the real one than the gap without."], "structure": {"origin_choice": 2, "cell": {"a": 8.511, "c": 6.724}, "sites": [["Ba", "2a", 0.25, 0.25, 0], ["Ga", "2c", 0.75, 0.25, 0], ["Al", "2d", 0.75, 0.25, 0.5], ["Te", "8m", 0.0812, 0.9188, 0.2525]], "relaxed_in": "r²SCAN+rVV10", "starting_structure": "a calculated one, made by putting other elements into a structure from the Materials Project or the Crystallography Open Database and relaxing it with the learned potential PET-OMat"}, "values": {"host_band_gap_eV": 1.67, "stable_charges": [0], "transition_levels": []}, "ground_state": {"method": "r²SCAN+rVV10", "program": "our DFT code", "energy_above_hull_meV_per_atom": 0, "magnetic_order": "none"}, "notes_on_the_results": {"notes": ["VASP then ran HSE06 on one of the defect's structures and on the perfect cell, with the atoms held. Those are the states that were stable in r²SCAN or might become so, and the hybrid hasn't tested any other charge. The valence-band top is the perfect cell's highest level, moved by r²SCAN's step from its k-point to the true top, and the gap of 1.7 eV is HSE06's by our DFT code. These values leave out spin–orbit coupling, which narrows the ground state's gap by 0.25 eV.", "The defect is neutral at every Fermi level, with no level found in the gap. No positive state was found to be stable in the gap. No negative state was found to be stable in the gap.", "Counting from the valence-band top, the study from r²SCAN+rVV10's energies, in the same gap, has no level in the gap.", "At a charge of 0, it has 4 Te at 2.63 Å, where Al had 4 Te at 2.63 Å."], "on_the_method": {"known_error": "This sort of defect wasn't checked systematically, but donors' levels deeper than 0.1 eV were 0.3 eV from measured ones on average, and anion vacancies' 0.5 eV."}}, "run_times": {"this_property": ["Our DFT code, r²SCAN single point, 2 runs (14 atoms): 13 s (24 k-points) and 21 s (72 k-points) on 4 vCPUs (AMD EPYC).", "Our DFT code, r²SCAN single point with band energies (14 atoms, 24 k-points, bands at 34 k-points): 16 s on 16 vCPUs (AMD EPYC).", "Our DFT code, r²SCAN single point with band energies, 2 runs (14 atoms, 24 k-points): 19 s (bands at 11 k-points) and 19 s (bands at 8 k-points) on 4 vCPUs (AMD EPYC).", "Our DFT code, HSE06 single point with band energies (14 atoms, 36 k-points, bands at 1 k-point): 3.0 min on 16 vCPUs (AMD EPYC).", "Our DFT code, r²SCAN single point with band energies (14 atoms, 54 k-points, bands at 4 k-points): 16 s on 4 vCPUs (AMD EPYC).", "Our DFT code, r²SCAN DFPT Γ-point phonons, permittivity and Born charges with their ground state (14 atoms, 54 k-points, further k-points of its own for the field's response): 78 s on 16 vCPUs (AMD EPYC).", "pydefect, finite-size charge corrections, 13 runs: 2 s each on 4 vCPUs, summing to 26 s.", "Its runs, timed or not, include those on the perfect crystal, and the semilocal search for the defect's structures."]}}